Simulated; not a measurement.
{"formula": "ScGe", "space_group": "Cmcm", "property": "dilute substitutional solute", "of": {"solute": "As"}, "method": {"name": "r²SCAN supercell, relaxed in a fixed cell and corrected for its strain", "program": "dft", "known_error": "In pure non-magnetic metals, plain r²SCAN missed 22 measured heats of solution by 0.13 eV on average and up to 0.5, 32 changes of volume by 0.6 Å³ and up to 3.8, with transition metals' the worst, and 18 bindings with a vacancy by 0.07 eV and up to 0.2, and all three heats at saturation were 0.3 to 0.7 eV too high; no compound was checked."}, "notes": ["One atom of As took the place of one of Ge or Sc in a supercell of 48 atoms that repeats every 10.1 Å, and the atoms were relaxed in the fixed cell. Each of two unlike sites was calculated."], "values": {"replaces": "Ge", "heat_of_solution_from_its_element_eV": -1.13, "chemical_potential_of_the_replaced_atom_for_that_heat_from_its_element_eV": -0.61, "heat_of_solution_at_saturation_eV": 0.88, "change_of_volume_Å3_per_solute_atom": -0.1}, "structure": {"cell": {"a": 4.013, "b": 10.085, "c": 3.768}, "sites": [["Sc", "4c", 0, 0.1364, 0.25], ["Ge", "4c", 0, 0.4102, 0.25]], "relaxed_in": "r²SCAN", "starting_structure": "a calculated one from the Materials Project"}, "ground_state": {"method": "r²SCAN", "program": "dft", "energy_above_hull_meV_per_atom": 0, "magnetic_order": "none"}, "notes_on_the_results": {"notes": ["Its heat of solution on Ge is −1.13 eV, counted from black As (space group Cmce, not its usual form), so dissolving it gives off heat. That is for the growth of the host that favours the solute most, with a chemical potential, counted from the element at 0 K, of −0.61 eV for Ge, in equilibrium with solid Sc₅Ge₄ from the Materials Project. The heat would be 1.30 eV on Sc, in the growth that favours each. So those differences needn't be site preferences. The As prefers the site of Ge to that of Sc by 3.03 eV where the host is grown poorest in Ge, and the site of Ge to that of Sc by 1.82 eV where it is poorest in Sc. At saturation the heat on Ge is 0.88 eV, with chemical potentials, counted from the elements at 0 K, of −1.40 eV for As and 0.00 eV for Ge, in equilibrium with solid ScAs from the Materials Project. The higher the heat at saturation, the less dissolves.", "With the As on Ge, relaxing moves the nearest atoms: 2 Ge by 0.09 Å outwards; 7 Sc by 0.02 Å inwards on average. The As ends 0.11 Å off the site, and as nearest neighbours has 7 Sc at 2.69 to 3.07 Å and 2 Ge at 2.78 Å. By the cell's stress and the host's bulk modulus, each atom of As would hardly change the crystal's volume, by −0.1 Å³. This state has no moments, and no run started with one on the solute.", "On Sc the As would change the volume by +7.1 Å³, ends 0.91 Å off the site, and has 1 Ge at 2.34 Å.", "No site between the atoms was calculated. Each cell was relaxed again after the As had been pushed 0.3 Å off its place, so that no symmetry could hold it. That gained no more than 0.02 eV. A lower form may still have been missed. Zero-point motion and the entropy of vibrations are left out."]}, "run_times": {"this_property": ["Choice of a supercell: 2 s on 16 vCPUs (Intel Xeon).", "r²SCAN single point (4 atoms, 1,920 k-points): 49 s on 4 vCPUs (Intel Xeon Platinum 8488C).", "r²SCAN single point, 6 runs: from 19 s (4 atoms, 1,920 k-points) to 1.9 min (48 atoms, 160 k-points) on 16 vCPUs (AMD EPYC), summing to 6.6 min.", "r²SCAN relaxation in a fixed cell, 6 runs (48 atoms, 3×3×3 k-mesh): from 49 s (5 steps) to 1.8 min (6 steps) on 16 vCPUs (AMD EPYC), summing to 7.1 min.", "Together these used 3.7 vCPU-hours.", "Its runs, timed or not, include those on the perfect crystal, but not any shared ones behind its elements' energies and its competing phases."]}}